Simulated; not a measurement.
{"formula": "Ag2HgGeSeS3", "space_group": "Cm", "property": "effective masses", "method": {"name": "r²SCAN without spin–orbit coupling or phonons, as the bare bands' conductivity masses, averaged over each edge's carriers at 300 K", "program": "The DFT code and BoltzTraP2 26.3.1"}, "notes": ["A carrier's mass is the harmonic mean over directions.", "The distance to the next band is the least at one k-point, among the states within 0.1 eV of the edge.", "The remaining notes are on the crystal's structure and ground state.", "The ground state's two gaps alone don't show whether spin–orbit coupling has inverted the bands.", "r²SCAN puts Cu's and Ag's filled d levels too high, so such a compound's gap is typically 0.6 to 1.1 eV too narrow, and can close."], "caution": "Some of these results are doubtful; see the notes after them.", "structure": {"cell": {"a": 8.126, "b": 7.98, "c": 7.122, "beta": 124.19}, "sites": [["Ag", "4b", 0, 0.2254, 0], ["Hg", "2a", 0.4699, 0, 0.4894], ["Ge", "2a", 0.9721, 0, 0.4809], ["Se", "2a", 0.3249, 0, 0.7403], ["S", "2a", 0.858, 0, 0.7019], ["S", "4b", 0.3693, 0.2762, 0.2513]], "relaxed_in": "r²SCAN", "starting_structure": "a calculated one from the Open Quantum Materials Database"}, "values": {"electron_mass_mₑ": 0.12, "electron_masses_by_direction_mₑ": {"at 5° from a": 0.1, "along b": 0.11, "at 5° from the normal to the ab plane": 0.14}, "electron_density_of_states_mass_mₑ": 0.11, "effective_density_of_conduction_states_at_300_K_per_cm3": 8.6e+17, "conduction_bottom_at": "Γ", "distance_to_the_next_conduction_band_eV": 2.33, "hole_mass_mₑ": 0.97, "hole_masses_by_direction_mₑ": {"along b": 0.47, "at 16° from the normal to the ab plane": 1.6, "at 16° from a": 2.8}, "hole_density_of_states_mass_mₑ": 2.3, "effective_density_of_valence_states_at_300_K_per_cm3": 8.6e+19, "valence_top_at": "Γ", "distance_to_the_next_valence_band_eV": 0.01}, "ground_state": {"method": "r²SCAN", "program": "dft", "energy_above_hull_meV_per_atom": 13, "magnetic_order": "none"}, "notes_on_the_results": {"notes": ["The gap of these bands, 0.42 eV, is well under HSE06's with spin–orbit coupling, 1.03, so a light band's mass is probably too light."], "on_the_method": {"known_error": "These bands' gap is far from HSE06's, which our tests don't cover, and a light band's mass can then be off by a factor of two or more."}}, "run_times": {"this_property": ["r²SCAN single point with band energies (8 atoms, 128 k-points, bands at 89 k-points): 34 s on 4 vCPUs (AMD EPYC).", "r²SCAN single point with band energies, 4 runs (8 atoms, 128 k-points): from 16 s (bands at 258 k-points) to 45 s (bands at 285 k-points) on 16 vCPUs, summing to 1.7 min.", "BoltzTraP2, band interpolation and Boltzmann transport (8 atoms, 4 bands, 604 irreducible k-points): 6 s on 4 vCPUs (AMD EPYC).", "Together these used 30 vCPU-minutes."]}}